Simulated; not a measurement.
{"reaction": "Ir(C5Me5)(chd) → Ir(chd) + C5Me5", "what": "Loss of C5Me5 from (1,3-cyclohexadiene)(pentamethylcyclopentadienyl)iridium as a radical, in the gas", "ligands": {"C5Me5": "pentamethylcyclopentadienyl", "chd": "1,3-cyclohexadiene"}, "about": "Each species is calculated as one uncharged molecule in vacuum, in its lowest form found, whatever its form in a real solid, liquid or vapour. Molecules are chosen to fill series, and some have never been made.", "series": ["Loss of X from Ir(chd)X as a radical, in the gas"], "method": {"program": "The DFT code, in Gaussian basis sets, with all electrons and scalar relativity (X2C).", "structures": "Shapes, conformers and spins were searched with the learned potential OrbMol-v2. The lowest few of each spin were then relaxed in PBE0-D3(BJ), which also gave the harmonic vibrations. That used x2c-TZVPPall on C and H, and the energies' basis on other atoms.", "energies": "Single points on those structures, each with a search for lower electronic states, in x2c-TZVPPall (quadruple zeta from K on) with added diffuse functions, and with no counterpoise correction. Open shells are unrestricted, and so is a singlet where that lowers it. Each species has the spin that is lowest in ωB97M-V, which is the main method. ωB97M(2) is a double hybrid. Its second-order term can fail badly for a partly filled d shell, above all in the first row.", "CCSD(T)": "On restricted Hartree–Fock orbitals, in x2c-TZVPPall, plus MP2's change on going to x2c-QZVPPall with added diffuse functions. Hf to Hg instead have cc-pwCVTZ-PP and cc-pwCVQZ-PP, with core potentials. The valence is correlated, with any shells just under it, and the rest is frozen. It isn't extrapolated to a complete basis.", "thermal_terms": "An ideal gas at 1 bar, of rigid rotors with PBE0-D3(BJ)'s unscaled harmonic vibrations. The entropy of modes under about 100 cm⁻¹ is damped by Grimme's formula. Only one conformer counts, so entropies and free energies of floppy molecules are rough. All the methods share these terms, and the spin–orbit shift.", "charges_and_bond_orders": "Intrinsic charges and spin populations come from the DFT code's own form of intrinsic atomic orbitals, and bond orders are Wiberg–Mayer indices in similar orbitals.", "spin_orbit_coupling": "Its shift is that of self-consistent two-component PBE0, in a triple-zeta basis with spin–orbit core potentials on heavy atoms. A light degenerate radical has its first-order lowering instead, and a free F, Cl or Br atom has its hydride's shift plus that lowering (an atom's from the DFT code's built-in PBE atom)."}, "check_against_measurements": "This reaction counts as unchecked, as the check had too few cases like it. On 30 measured transition metals' bond enthalpies (nearly all to F, Cl or methyl, and none of them to Zr or Hf), ωB97M-V is off by a mean of 18 kJ/mol (4.8%), and passes the marks that were set beforehand.", "check_of_the_search": "Of 139 random reactions that were searched again, with 2.5 times the effort and other random starts, 0 of 263 species and 2 of 32 saddles came out over 4 kJ/mol lower. The largest fall in a barrier was 41 kJ/mol (13%). The reaction enthalpies moved by a mean of 0.1 kJ/mol (0.04%). That leaves out 1 whose repeat hadn't ended.", "products_less_reactants": {"enthalpy_at_298_K_kJ_per_mol": {"ωB97M-V": 532.6, "PBE0-D3(BJ)": 514.6, "r²SCAN-D4": 487.0, "ωB97M(2)": 564.9, "CCSD(T)": 532.0}, "agreement": "The 5 values agree on its sign. They span 78 kJ/mol, or 15% of ωB97M-V's.", "its_parts_kJ_per_mol": {"ωB97M-V electronic energy": 556.0, "spin–orbit shift": -9.3, "PBE0-D3(BJ) zero-point energy": -17.6, "heating to 298 K": 3.4}, "PBE0-D3(BJ)_entropy_at_298_K_J_per_mol_K": 222, "ωB97M-V_Gibbs_energy_at_1_bar_kJ_per_mol": {"298 K": 466, "500 K": 421, "700 K": 377}, "D3(BJ)_dispersion's_part_of_PBE0's_value_kJ_per_mol": 34.2}, "the_broken_bond_in_PBE0-D3(BJ)": {"ligand": "C5Me5", "binds": "by 5 of its 5 possible donor atoms", "distances_Å": {"Ir–C": [2.165, 2.178, 2.179, 2.244, 2.244]}, "sum_of_those_bonds'_orders": 1.37, "ligand's_intrinsic_charge_e": -0.29, "ligand's_Bader_charge_e": -0.18, "electronic_energy_to_part_the_unrelaxed_fragments_kJ_per_mol": 583, "their_relaxation_afterwards_kJ_per_mol": {"the rest": -17, "the ligand": -29}}, "ceilings_on_the_rate": {"method": "A rough ceiling, as no path was searched: the equilibrium constant, times the rate at which the two products would rejoin if every collision of hard spheres 5 Å across did so, and at most kT/h. A barrier to rejoining, a change of spin or the need to line up makes the real rate lower, perhaps by powers of ten. It's the forward rate alone, in the high-pressure limit, so a small molecule at a reactor's pressure can be far slower, and a surface far faster. The rates aren't checked against measurements, and an error of 10 kJ/mol changes one 8-fold at 300 °C. The methods share their entropies, whose error can be tenfold too, and isn't in the spread.", "200 °C": {"log10_of_the_rate_per_s": {"ωB97M-V": -37.6, "PBE0-D3(BJ)": -35.6, "r²SCAN-D4": -32.5, "ωB97M(2)": -41.1, "CCSD(T)": -37.5}, "spread_across_methods_in_powers_of_ten": 8.6, "in_ωB97M-V": {"set_by": "the products' parting", "ΔH_kJ_per_mol": 532, "log10_of_the_prefactor_of_exp(−ΔH/RT)_per_s": 21.1}}, "300 °C": {"log10_of_the_rate_per_s": {"ωB97M-V": -27.4, "PBE0-D3(BJ)": -25.7, "r²SCAN-D4": -23.2, "ωB97M(2)": -30.3, "CCSD(T)": -27.3}, "spread_across_methods_in_powers_of_ten": 7.1, "in_ωB97M-V": {"set_by": "the products' parting", "ΔH_kJ_per_mol": 531, "log10_of_the_prefactor_of_exp(−ΔH/RT)_per_s": 21.0}}, "400 °C": {"log10_of_the_rate_per_s": {"ωB97M-V": -20.2, "PBE0-D3(BJ)": -18.8, "r²SCAN-D4": -16.7, "ωB97M(2)": -22.7, "CCSD(T)": -20.1}, "spread_across_methods_in_powers_of_ten": 6.0, "in_ωB97M-V": {"set_by": "the products' parting", "ΔH_kJ_per_mol": 530, "log10_of_the_prefactor_of_exp(−ΔH/RT)_per_s": 20.9}}}, "species": [{"species": "Ir(C5Me5)(chd)", "name": "(1,3-cyclohexadiene)(pentamethylcyclopentadienyl)iridium", "formula": "C16H23Ir", "spin": "singlet", "spins_tried": ["singlet", "triplet"], "starts_relaxed": {"by the learned potential": 54, "by DFT, until clearly higher": 4}, "in_PBE0-D3(BJ)": {"bonds_to_the_centre": [{"ligand": "C5Me5", "count": 1, "binds": "by 5 of its 5 possible donor atoms", "distances_Å": {"Ir–C": [2.165, 2.178, 2.179, 2.244, 2.244]}, "sum_of_those_bonds'_orders": 1.37, "ligand's_intrinsic_charge_e": -0.29}, {"ligand": "chd", "count": 1, "binds": "by 4 of its 4 possible donor atoms", "distances_Å": {"Ir–C": [2.109, 2.109, 2.123, 2.123]}, "sum_of_those_bonds'_orders": 1.92, "ligand's_intrinsic_charge_e": -0.47}], "angles_degrees": {"C5Me5–Ir–chd": [175]}, "centre's_charge_e": {"intrinsic": 0.76, "Bader": 0.54}, "dipole_moment_D": 2.01, "highest_filled_level_eV": -5.27, "orbital_gap_eV": 4.97, "zero_point_energy_kJ_per_mol": 913.8, "entropy_at_298_K_J_per_mol_K": 567, "strongest_harmonic_infrared_bands_[cm⁻¹,km/mol]": [[3027, 212], [3041, 170], [3111, 43], [3132, 51], [3140, 70]], "atoms_Å": "Ir 0.000 0.000 0.000; C 3.148 0.552 1.064; C 1.803 -0.024 1.336; C 0.735 0.631 2.024; C 0.777 2.006 2.592; C -0.355 -0.292 2.130; C -1.640 -0.047 2.840; C 0.040 -1.537 1.524; C -0.725 -2.814 1.552; C 1.374 -1.352 1.016; C 2.203 -2.403 0.364; H 3.603 0.101 0.182; H 3.094 1.628 0.895; H 3.825 0.384 1.908; H 1.189 2.000 3.606; H -0.220 2.444 2.645; H 1.398 2.668 1.988; H -1.560 -0.321 3.897; H -2.448 -0.633 2.404; H -1.929 1.003 2.790; H -0.498 -3.392 2.454; H -0.486 -3.436 0.689; H -1.799 -2.631 1.535; H 2.920 -1.970 -0.334; H 2.766 -2.973 1.109; H 1.582 -3.104 -0.193; C -2.425 -0.370 -1.825; C -1.283 -1.070 -2.561; C 0.043 -0.551 -2.050; C 0.256 0.865 -1.907; C -0.809 1.518 -1.220; C -1.857 0.613 -0.825; H -3.091 0.147 -2.526; H -3.043 -1.097 -1.292; H -1.325 -2.150 -2.400; H -1.356 -0.916 -3.644; H 0.909 -1.121 -2.378; H 1.166 1.382 -2.184; H -0.762 2.564 -0.942; H -2.585 1.021 -0.127"}}, {"species": "Ir(chd)", "name": "(1,3-cyclohexadiene)iridium", "formula": "C6H8Ir", "spin": "doublet", "⟨S²⟩_in_ωB97M-V": 0.764, "spins_tried": ["doublet", "quartet"], "starts_relaxed": {"by the learned potential": 46, "by DFT, until clearly higher": 3}, "in_PBE0-D3(BJ)": {"bonds_to_the_centre": [{"ligand": "chd", "count": 1, "binds": "by 4 of its 4 possible donor atoms", "distances_Å": {"Ir–C": [2.036, 2.036, 2.157, 2.157]}, "sum_of_those_bonds'_orders": 2.56, "ligand's_intrinsic_charge_e": -0.12}], "centre's_charge_e": {"intrinsic": 0.12, "Bader": 0.04}, "centre's_intrinsic_spin_population": 0.87, "dipole_moment_D": 2.04, "highest_filled_level_eV": -4.44, "orbital_gap_eV": 2.54, "zero_point_energy_kJ_per_mol": 325.8, "entropy_at_298_K_J_per_mol_K": 349, "strongest_harmonic_infrared_bands_[cm⁻¹,km/mol]": [[352, 32], [616, 40], [1026, 27], [3028, 24], [3041, 70]], "atoms_Å": "Ir 0.000 0.000 0.000; C 2.596 -0.512 1.221; C 2.865 -0.442 -0.287; C 1.762 0.346 -0.959; C 1.367 1.622 -0.391; C 1.120 1.557 0.987; C 1.315 0.229 1.538; H 3.420 -0.084 1.802; H 2.488 -1.549 1.542; H 3.833 0.022 -0.507; H 2.889 -1.445 -0.718; H 1.746 0.285 -2.046; H 1.106 2.493 -0.979; H 0.655 2.374 1.524; H 0.925 0.068 2.541"}}, {"species": "C5Me5", "name": "pentamethylcyclopentadienyl radical", "formula": "C10H15", "smiles": "C[C]1C(C)=C(C)C(C)=C1C", "spin": "doublet", "⟨S²⟩_in_ωB97M-V": 0.767}], "run_times": ["search over shapes, conformers and spins, with the learned potential OrbMol-v2, 3 runs (15 to 40 atoms): 52 to 360 s each on 4 vCPUs (AMD EPYC).", "PBE0-D3(BJ) relaxations and vibrations, in the DFT code (40 atoms): 1,131 s on 16 vCPUs (AMD EPYC).", "single points in four functionals, with PBE0's charges and bond orders, in the DFT code (40 atoms): 380 s on 16 vCPUs (AMD EPYC).", "PBE0-D3(BJ) relaxations and vibrations, in the DFT code, 2 runs (15 to 25 atoms): 180 to 421 s each on 8 vCPUs (AMD EPYC).", "single points in four functionals, with PBE0's charges and bond orders, in the DFT code, 2 runs (15 to 25 atoms): 133 to 264 s each on 8 vCPUs (AMD EPYC).", "PBE0 single points without and with spin–orbit coupling, in the DFT code (40 atoms): 34 s on 16 vCPUs (AMD EPYC).", "CCSD(T) in a triple-zeta basis, and MP2 in a quadruple-zeta one, in the DFT code, 2 runs (25 to 40 atoms): 71 to 246 s each on one H200.", "PBE0 single points without and with spin–orbit coupling, in the DFT code, 2 runs (15 to 25 atoms): 63 to 80 s each on 8 vCPUs (AMD EPYC).", "CCSD(T) in a triple-zeta basis, and MP2 in a quadruple-zeta one, in the DFT code, in which at least one calculation stopped for want of memory (15 atoms): 283 s on 16 vCPUs (AMD EPYC).", "CCSD(T) in a triple-zeta basis, and MP2 in a quadruple-zeta one, in the DFT code (15 atoms): 875 s on 32 vCPUs (AMD EPYC).", "PBE0-D3(BJ) single points of the two unrelaxed fragments, in the DFT code (15 atoms): 25 s on 16 vCPUs (AMD EPYC)."]}